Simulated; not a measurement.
{"formula": "YScCuAl", "space_group": "F-43m", "property": "plasma frequency and Fermi velocity", "method": {"name": "r²SCAN", "program": "The DFT code and BoltzTraP2 26.3.1", "known_error": "In our tests on 28 metals, its plasma frequencies missed the measured ones by 13% in the median and were mostly too high, most of all in the magnets Fe and FeSn, at 1.7 and 2.6 times the measured."}, "notes": ["BoltzTraP2 interpolated the bands from 220 irreducible k-points. The sums over the Fermi surface are at 300 K, without spin–orbit coupling. The plasma frequency is Drude's, unscreened. All electrons are taken to have one mean free path λ, which isn't calculated. Correlations that make electrons heavier are left out."], "structure": {"cell": {"a": 6.903}, "sites": [["Y", "4a", 0, 0, 0], ["Sc", "4b", 0.5, 0.5, 0.5], ["Cu", "4c", 0.25, 0.25, 0.25], ["Al", "4d", 0.75, 0.75, 0.75]], "relaxed_in": "r²SCAN", "starting_structure": "a calculated one from the Alexandria database"}, "values": {"plasma_frequency_eV": 3.38, "rms_fermi_velocity_1e5_m_per_s": 3.76, "resistivity_times_mean_free_path_1e-16_ohm_m2": 17.0}, "ground_state": {"method": "r²SCAN", "program": "dft", "energy_above_hull_meV_per_atom": 74, "magnetic_order": "none"}, "notes_on_the_results": {"notes": ["On their own k-mesh, these sums have 0.64 states per eV and atom at the Fermi level."]}, "run_times": {"this_property": ["r²SCAN single point with band energies, 5 runs (4 atoms, 8×8×8 k-mesh): from 7 s (bands at 45 k-points) to 12 s (bands at 320 k-points) on 4 vCPUs (AMD EPYC), summing to 48 s.", "BoltzTraP2, band interpolation and Boltzmann transport, 3 runs (4 atoms, 2 bands): from 4 s (45 irreducible k-points) to 5 s (220 irreducible k-points) on 4 vCPUs (Intel Xeon), summing to 13 s.", "Together these used 4.1 vCPU-minutes."]}}